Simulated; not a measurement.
{"formula": "CrPt9In2", "space_group": "P4/mmm", "property": "relaxed structure and formation energy", "method": {"name": "r²SCAN", "program": "our DFT code", "known_error": "On magnetic metals in our tests, it missed measured formation enthalpies by 0.08 eV per atom and volumes by 2% on average. Its competing phases and elements may have used any of our builds. Put on one zero, their energies agreed within 0.13 meV per atom in nine of ten, but about one magnetic run in fifty ended in another state."}, "notes": ["A learned potential took the relaxation's first steps, and DFT finished it. No distortion of lower symmetry was looked for, except any that an order of spins or orbitals brings, so the crystal may be unstable against one.", "The values with spin–orbit coupling rest on a further run, with no atom moved and the spins started along c. All the others leave it out. In our tests on six compounds, our DFT code and VASP differed by 0.01 eV per atom on average in the coupling's effect on the formation energy.", "The hull is built from a list of measured and predicted phases of these elements, in the same method. Most of those were relaxed by a learned potential and then loosely by DFT, which in a few left the potential's cell as it was.", "In our tests the cohesive energies of 22 transition metals missed by 0.4 eV per atom on average, and a compound carries its elements' errors in proportion.", "The states at the Fermi level are averaged over about 0.1 eV.", "A label such as Pt1 counts that element's sites, in the structure's order.", "Our list of phases has no other structure of this formula, so none was compared.", "r²SCAN puts the magnetic metals Cr, Fe and Co too low in energy beside many of their compounds, so one that has been made can seem unstable, most of all where that element is among its competing phases. In our tests, the formation energies of CoSb, Co₂P, Zr₂Co, HfCo₂, FeGe, FeSi and Cr₃Si lay about 0.1 to 0.2 eV per atom above measured ones, but those of Pt's alloys with Cr or Fe (CrPt₃, FePt, FePt₃ and Fe₃Pt) lay about as far below.", "r²SCAN can give a metal moments that are too large, or that the real one lacks, and can choose the wrong order."], "caution": "Some of these results are doubtful; see the notes after them.", "values": {"formation_energy_eV_per_atom": -0.397, "energy_above_hull_meV_per_atom": 3, "cohesive_energy_eV_per_atom": 5.35, "band_gap_eV": 0.0, "states_at_fermi_level_per_eV_per_atom": 1.0, "unenhanced_sommerfeld_coefficient_mJ_per_K2_per_mol_of_atoms": 2.36, "density_g_per_cm3": 17.94, "volume_Å3_per_atom": 15.72, "magnetic_order": "antiferromagnetic", "kind_of_order_is_decided_in_this_method": false, "net_moment_μB_per_formula_unit": 0.0, "formation_energy_with_spin_orbit_eV_per_atom": -0.371, "band_gap_with_spin_orbit_eV": 0.0, "states_at_fermi_level_with_spin_orbit_per_eV_per_atom": 0.97, "dimensions_of_bonding": 3, "is_polar": false, "nearest_neighbours_Å": {"Cr–Pt": 2.74, "Pt–Pt": 2.74, "Pt–In": 2.81}, "neighbours": {"Cr": "12 Pt (8 at 2.74 and 4 at 2.81 Å) [cuboctahedron]", "Pt1": "8 Pt at 2.74 Å and 4 Cr at 2.81 Å [cuboctahedron]", "Pt2": "8 Pt (4 at 2.81 and 4 at 2.85 Å) and 4 In at 2.83 Å [cuboctahedron]", "Pt3": "4 In at 2.81 Å and 8 Pt at 2.85 Å [cuboctahedron]", "Pt4": "2 Cr at 2.74 Å, 8 Pt (2 at 2.74, 4 at 2.81 and 2 at 2.85 Å) and 2 In at 2.87 Å [cuboctahedron]", "In": "12 Pt (4 at 2.81, 4 at 2.83 and 4 at 2.87 Å) [cuboctahedron]"}, "shortest_distances_of_other_pairs_Å": {"Cr–In": 3.94, "Cr–Cr": 3.98, "In–In": 3.98}, "lowest_mixture_of_other_formulas": [{"formula": "Pt3In", "space_group": "Pm-3m", "share_of_atoms": 0.667, "formation_energy_eV_per_atom": -0.433, "structure_is_from": "the Materials Project"}, {"formula": "CrPt3", "space_group": "Pm-3m", "share_of_atoms": 0.333, "formation_energy_eV_per_atom": -0.334, "structure_is_from": "the Materials Project"}], "energy_above_that_mixture_meV_per_atom": 3}, "structure": {"cell": {"a": 3.978, "c": 11.916}, "sites": [["Cr", "1a", 0, 0, 0], ["Pt", "1c", 0.5, 0.5, 0], ["Pt", "2e", 0, 0.5, 0.5], ["Pt", "2h", 0.5, 0.5, 0.3291], ["Pt", "4i", 0, 0.5, 0.1578], ["In", "2g", 0, 0, 0.3309]], "relaxed_in": "r²SCAN", "before_relaxation": {"source": "a calculated one from the Alexandria database", "space_group": "P4/mmm", "cell": {"a": 4.002, "c": 12.027}, "sites": [["Cr", "1a", 0, 0, 0], ["Pt", "1c", 0.5, 0.5, 0], ["Pt", "2e", 0, 0.5, 0.5], ["Pt", "2h", 0.5, 0.5, 0.3285], ["Pt", "4i", 0, 0.5, 0.156], ["In", "2g", 0, 0, 0.3304]]}}, "notes_on_the_results": {"notes": ["The formation energy is relative to antiferromagnetic bcc Cr, fcc Pt and tetragonal In.", "The magnetic order is undecided, since the lowest states are too close to rank with confidence."]}, "run_times": {"relaxation_and_ground_state": ["The learned potential PET-OMat, first guess at the structure, which DFT may not use (12 atoms): 7 s on 4 vCPUs (Intel Xeon).", "Our DFT code, r²SCAN single point, 3 runs (12 atoms): from 12 s (50 k-points, spin-polarised) to 26 s (256 k-points, spin-polarised, light settings) on 4 vCPUs (AMD EPYC), summing to 53 s.", "Our DFT code, r²SCAN single point, 10 runs (spin-polarised): from 11 s (12 atoms, 392 k-points, light settings) to 91 s (48 atoms, 98 k-points, light settings) on 16 vCPUs (AMD EPYC), summing to 5.0 min.", "Our DFT code, r²SCAN relaxation, 2 runs (12 atoms, spin-polarised): 17 s (196 k-points, 5 steps) and 25 s (648 k-points, 4 steps) on 16 vCPUs (AMD EPYC).", "Our DFT code, r²SCAN single point with band energies (24 atoms, 324 k-points, bands at 77 k-points, spin-polarised): 67 s on 16 vCPUs (AMD EPYC).", "Our DFT code, r²SCAN single point with density of states (24 atoms, 50 k-points, 400-point k-mesh for the density of states, spin-polarised): 35 s on 16 vCPUs (AMD EPYC).", "Our DFT code, r²SCAN+SOC single point with density of states (24 atoms, 50 k-points, 400-point k-mesh for the density of states): 2.1 min on 16 vCPUs (AMD EPYC).", "Together these used 2.6 vCPU-hours."]}}